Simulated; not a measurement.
{"formula": "CsSbSe2", "space_group": "P2_1/c", "property": "formation and cohesive energy", "units": {"formation energy": "eV per atom", "cohesive energy": "eV per atom"}, "notes": ["The measured volume is a single paper's, mostly at room temperature, and other papers' can differ from it by 1 or 2%.", "These energies are for 0 K, without zero-point motion, and without spin–orbit coupling unless their method names it.", "The starting structure is a measured one from the Crystallography Open Database, with 32 atoms in the primitive cell.", "A method without structure_from relaxed the crystal itself. Its time sums all of its runs on this crystal, with any search of magnetic orders. A method with structure_from starts from that ground state, whose runs its time leaves out, and so does one with relaxed_again_from, which then relaxes the crystal by its own method. Runs on elements and free atoms, which many crystals share, are mostly left out too. Machines differ, so like runs' times can differ severalfold. K-points are counted before symmetry."], "calculated": {"the local density approximation": [{"method": "LDA", "program": "our DFT code", "notes": ["Its PAW files were made for PBE, and in tests two programs' LDA formation energies typically differed by 0.01 eV per atom, and by 0.02 in oxides."], "values": {"formation energy": -0.708}, "volume_above_measured_percent": -8.3, "vCPU_hours": 0.63, "longest_run": "Our DFT code, LDA relaxation (32 atoms, 12 k-points, 10 steps): 29 s on 16 vCPUs (AMD EPYC)"}], "GGAs": [{"method": "AM05", "program": "VASP 6.6.1", "values": {"formation energy": -0.698}, "volume_above_measured_percent": 2.6}, {"method": "BLYP", "program": "our DFT code", "values": {"formation energy": -0.746}, "volume_above_measured_percent": 24.3, "vCPU_hours": 1.0, "longest_run": "Our DFT code, BLYP relaxation (32 atoms, 12 k-points, 11 steps): 58 s on 16 vCPUs (Intel Xeon)"}, {"method": "PBE", "program": "VASP 6.6.1", "values": {"formation energy": -0.721}, "volume_above_measured_percent": 7.3}, {"method": "PBE", "program": "our DFT code", "values": {"formation energy": -0.723}, "volume_above_measured_percent": 7.3, "vCPU_hours": 0.79, "longest_run": "Our DFT code, PBE relaxation (32 atoms, 12 k-points, 11 steps): 32 s on 16 vCPUs (AMD EPYC)"}, {"method": "PBEsol", "program": "our DFT code", "values": {"formation energy": -0.7}, "volume_above_measured_percent": -2.8, "vCPU_hours": 0.85, "longest_run": "Our DFT code, PBEsol relaxation (32 atoms, 12 k-points, 10 steps): 49 s on 16 vCPUs (Intel Xeon)"}, {"method": "PBEsol", "program": "VASP 6.6.1", "values": {"formation energy": -0.697}, "volume_above_measured_percent": -2.7}, {"method": "revPBE", "program": "our DFT code", "values": {"formation energy": -0.701}, "volume_above_measured_percent": 17.7, "vCPU_hours": 1.3, "longest_run": "Our DFT code, revPBE relaxation (32 atoms, 12 k-points, 12 steps): 1.9 min on 16 vCPUs (Intel Xeon)"}, {"method": "RPBE", "program": "our DFT code", "values": {"formation energy": -0.701}, "volume_above_measured_percent": 22.9, "vCPU_hours": 1.0, "longest_run": "Our DFT code, RPBE relaxation (32 atoms, 12 k-points, 12 steps): 54 s on 16 vCPUs (AMD EPYC)"}], "GGAs with dispersion forces": [{"method": "BEEF-vdW", "program": "VASP 6.6.1", "values": {"formation energy": -0.759}, "volume_above_measured_percent": 11.3}, {"method": "optB86b-vdW", "program": "VASP 6.6.1", "values": {"formation energy": -0.743}, "volume_above_measured_percent": -1.5}, {"method": "optB88-vdW", "program": "VASP 6.6.1", "values": {"formation energy": -0.767}, "volume_above_measured_percent": 0.8}, {"method": "PBE+D3", "program": "our DFT code", "values": {"formation energy": -0.706}, "volume_above_measured_percent": -1.4, "vCPU_hours": 0.89, "longest_run": "Our DFT code, PBE+D3 single point (32 atoms, 12 k-points, spin-polarised): 36 s on 16 vCPUs (Intel Xeon)"}, {"method": "rev-vdW-DF2", "program": "VASP 6.6.1", "values": {"formation energy": -0.727}, "volume_above_measured_percent": -0.7}, {"method": "revPBE+D3", "program": "our DFT code", "values": {"formation energy": -0.667}, "volume_above_measured_percent": -1.3, "vCPU_hours": 0.93, "longest_run": "Our DFT code, revPBE+D3 relaxation (32 atoms, 36 k-points, 5 steps): 53 s on 16 vCPUs (Intel Xeon)"}, {"method": "rVV10", "program": "VASP 6.6.1", "values": {"formation energy": -0.728}, "volume_above_measured_percent": 1.8}, {"method": "vdW-DF-cx", "program": "VASP 6.6.1", "values": {"formation energy": -0.727}, "volume_above_measured_percent": -3.1}, {"method": "vdW-DF2", "program": "VASP 6.6.1", "values": {"formation energy": -0.774}, "volume_above_measured_percent": 13.7}, {"method": "vdW-DF3-opt2", "program": "VASP 6.6.1", "values": {"formation energy": -0.724}, "volume_above_measured_percent": -2.0}], "meta-GGAs": [{"method": "LAK", "program": "VASP 6.6.1", "values": {"formation energy": -0.827}, "volume_above_measured_percent": 10.0}, {"method": "MS2", "program": "VASP 6.6.1", "values": {"formation energy": -0.759}, "volume_above_measured_percent": 2.4}, {"method": "r²SCAN", "program": "our DFT code", "values": {"formation energy": -0.846, "cohesive energy": 2.92}, "volume_above_measured_percent": 3.5, "vCPU_hours": 1.0, "longest_run": "Our DFT code, r²SCAN relaxation (32 atoms, 12 k-points, 11 steps): 66 s on 16 vCPUs (AMD EPYC)"}, {"method": "r²SCAN", "program": "VASP 6.6.1", "values": {"formation energy": -0.845, "cohesive energy": 2.92}, "volume_above_measured_percent": 3.5}, {"method": "r²SCAN", "program": "ABINIT 10.8.3", "values": {"formation energy": -0.842}, "volume_above_measured_percent": 3.8}, {"method": "r²SCAN+D3", "program": "our DFT code", "values": {"formation energy": -0.843}, "volume_above_measured_percent": -0.5, "vCPU_hours": 1.2, "longest_run": "Our DFT code, r²SCAN+D3 single point with band energies (16 atoms, 16 k-points, bands at 71 k-points): 69 s on 16 vCPUs (Intel Xeon)"}, {"method": "r²SCAN+D4", "program": "our DFT code", "values": {"formation energy": -0.828}, "volume_above_measured_percent": 0.8, "vCPU_hours": 0.95, "longest_run": "Our DFT code, r²SCAN+D4 relaxation (32 atoms, 12 k-points, 10 steps): 45 s on 16 vCPUs (Intel Xeon)"}, {"method": "r²SCAN+rVV10", "program": "our DFT code", "values": {"formation energy": -0.848, "cohesive energy": 3.09}, "volume_above_measured_percent": -1.4, "vCPU_hours": 1.0, "longest_run": "Our DFT code, r²SCAN+rVV10 relaxation (32 atoms, 12 k-points, 10 steps): 50 s on 16 vCPUs (Intel Xeon)"}, {"method": "r²SCAN-L", "program": "VASP 6.6.1", "notes": ["In our tests this functional took one or more elements, which it isn't run on, to energies that seem too low by over 0.1 eV per atom. A compound could do the same."], "values": {"formation energy": -0.816}, "volume_above_measured_percent": 3.0}, {"method": "SCAN", "program": "VASP 6.6.1", "values": {"formation energy": -0.788}, "volume_above_measured_percent": 2.3}, {"method": "r²SCAN+rVV10, corrected for spin–orbit coupling", "program": "our DFT code", "structure_from": "r²SCAN+rVV10", "spin_orbit_shift_from": {"formation energy": "r²SCAN+rVV10+SOC in our DFT code"}, "values": {"formation energy": -0.844}, "vCPU_hours": 0.089, "longest_run": "Our DFT code, r²SCAN+rVV10+SOC single point with band energies (16 atoms, 12 k-points, bands at 15 k-points): 20 s on 16 vCPUs (AMD EPYC)"}, {"method": "r²SCAN, corrected for spin–orbit coupling", "program": "our DFT code", "structure_from": "r²SCAN", "spin_orbit_shift_from": {"formation energy": "r²SCAN+SOC in our DFT code"}, "values": {"formation energy": -0.842}, "vCPU_hours": 0.062, "longest_run": "Our DFT code, r²SCAN+SOC single point with band energies (16 atoms, 12 k-points, bands at 14 k-points): 14 s on 16 vCPUs (AMD EPYC)"}], "hybrid functionals": [{"method": "HSE06", "program": "our DFT code", "values": {"formation energy": -0.781}, "volume_above_measured_percent": 5.3, "vCPU_hours": 2.6, "longest_run": "Our DFT code, HSE06 relaxation (32 atoms, 4 k-points, 9 steps): 2.4 min on 32 vCPUs (Intel Xeon)"}, {"method": "HSE06", "program": "VASP 6.6.1", "values": {"formation energy": -0.785}, "volume_above_measured_percent": 5.4}, {"method": "HSE06+D3", "program": "our DFT code", "values": {"formation energy": -0.804}, "volume_above_measured_percent": -6.3, "vCPU_hours": 2.2, "longest_run": "Our DFT code, HSE06+D3 relaxation (32 atoms, 4 k-points, 9 steps): 81 s on 32 vCPUs (AMD EPYC)"}, {"method": "HSEsol", "program": "our DFT code", "values": {"formation energy": -0.783}, "volume_above_measured_percent": -1.9, "vCPU_hours": 10, "longest_run": "Our DFT code, HSEsol relaxation (32 atoms, 4 k-points, 9 steps): 15 min on 32 vCPUs (AMD EPYC)"}, {"method": "PBE0", "program": "our DFT code", "values": {"formation energy": -0.795}, "volume_above_measured_percent": 5.2, "vCPU_hours": 3.0, "longest_run": "Our DFT code, PBE0 relaxation (32 atoms, 4 k-points, 9 steps): 2.8 min on 32 vCPUs (Intel Xeon)"}, {"method": "r²SCAN0", "program": "our DFT code", "values": {"formation energy": -0.874}, "volume_above_measured_percent": 3.6, "vCPU_hours": 3.4, "longest_run": "Our DFT code, r²SCAN0 relaxation (32 atoms, 4 k-points, 10 steps): 3.6 min on 32 vCPUs (Intel Xeon)"}, {"method": "r²SCANh", "program": "our DFT code", "values": {"formation energy": -0.858}, "volume_above_measured_percent": 3.5, "vCPU_hours": 2.5, "longest_run": "Our DFT code, r²SCANh relaxation (32 atoms, 4 k-points, 8 steps): 1.9 min on 32 vCPUs (AMD EPYC)"}, {"method": "HSE06, corrected for spin–orbit coupling", "program": "our DFT code", "structure_from": "HSE06", "spin_orbit_shift_from": {"formation energy": "r²SCAN+SOC in our DFT code"}, "values": {"formation energy": -0.777}, "vCPU_hours": 1.0, "longest_run": "Our DFT code, HSE06+SOC single point with band energies (16 atoms, 8 k-points, bands at 1 k-point): 1.7 min on 32 vCPUs (AMD EPYC)"}]}, "without_a_value": [{"methods": ["B3LYP in our DFT code"], "why": "It ran, and gave no value of this that we count. Its report says: Elemental Sb couldn't be calculated in B3LYP, so there is no formation energy."}, {"methods": ["OFR2 in VASP"], "why": "Our set-up doesn't run it."}], "notes_on_the_results": {"notes_on_several_methods": [{"methods": ["LDA", "AM05", "BLYP", "PBE", "PBEsol", "revPBE", "RPBE", "BEEF-vdW", "optB86b-vdW", "optB88-vdW", "PBE+D3", "rev-vdW-DF2", "revPBE+D3", "rVV10", "vdW-DF-cx", "vdW-DF2", "vdW-DF3-opt2", "MS2", "revTPSS", "r²SCAN", "r²SCAN+D3", "r²SCAN+D4", "r²SCAN+rVV10", "r²SCAN-L", "SCAN", "r²SCAN+rVV10, corrected for spin–orbit coupling", "r²SCAN, corrected for spin–orbit coupling", "HSE06", "HSE06+D3", "HSEsol", "PBE0", "r²SCAN0", "r²SCANh", "HSE06, corrected for spin–orbit coupling"], "note": "Its relaxed structure has 16 atoms in the primitive cell, where the starting one has 32."}]}}